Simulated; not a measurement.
{"formula": "Cu2AlBSe4", "space_group": "I-4", "property": "orbital make-up of the electronic states", "method": {"name": "r²SCAN, with Löwdin's projections of the states", "program": "our DFT code", "known_error": "In our tests on 61 crystals, our DFT code and VASP agreed within 0.05 eV on a centre and 1 point on a share nine times in ten, but another choice of orbitals often changes a share by 10 to 60% of itself, and typically moves a centre by 0.1 eV, or by 0.3 for an early metal's d and 0.7 for a metal's p."}, "notes": ["Our DFT code projects the states on free atoms' orbitals, made orthogonal by Löwdin's method, and our own script averages over energy, so counts and shares are approximate.", "A shell's centre is the mean energy of the middle 80% of its filled states, over all its element's atoms, and its marks are the means around their 10% and 90% points. Its count includes its share of the bonds, so a formally empty shell has one too.", "Energies are from the valence-band top, and states are counted down to −12 eV, or −17 for Al 3p, B 2p and Se 4p. A shell may have gaps between its marks, so its centre is a mean and needn't be a level. Weight in a distant band can pull a mark far out, and the centre too.", "The shares of the highest filled and the lowest empty state are means over any states that are degenerate with them. Those within 0.3 eV can differ, since a flatter band nearby can outweigh that state.", "These states are calculated without spin–orbit coupling, which would split Se 4p.", "The remaining notes are on the crystal's structure and ground state.", "r²SCAN puts Cu's and Ag's filled d levels too high, so such a compound's gap is typically 0.6 to 1.1 eV too narrow, and can close."], "caution": "Some of these results are doubtful; see the notes after them.", "values": {"filled_shells": {"Cu 3d": {"electrons_per_atom": 9.8, "centre_eV": -1.85, "lower_mark_eV": -3.5, "upper_mark_eV": -0.8}, "Al 3p": {"electrons_per_atom": 1.7, "centre_eV": null, "lower_mark_eV": null, "upper_mark_eV": -1.9}, "B 2p": {"electrons_per_atom": 2.3, "centre_eV": null, "lower_mark_eV": null, "upper_mark_eV": -2.7}, "Se 4p": {"electrons_per_atom": 4.5, "centre_eV": -4.08, "lower_mark_eV": -6.9, "upper_mark_eV": -1.0}}, "shares_within_0.3_eV_of_the_valence_band_top_percent": {"Se 4p": 47, "Cu 3d": 47, "Al 3p": 1, "B 2p": 1, "the rest": 4}, "shares_within_0.3_eV_of_the_conduction_band_bottom_percent": {"Al 3p": 17, "Se 4p": 12, "B 2p": 12, "Cu 3d": 3, "the rest": 56}, "shares_of_the_highest_filled_state_percent": {"Se 4p": 53, "Cu 3d": 44, "the rest": 3}, "shares_of_the_lowest_empty_state_percent": {"Se 4p": 3, "Cu 3d": 1, "the rest": 96}}, "structure": {"cell": {"a": 5.424, "c": 10.442}, "sites": [["Cu", "2a", 0, 0, 0], ["Cu", "2c", 0, 0.5, 0.25], ["Al", "2b", 0, 0, 0.5], ["B", "2d", 0, 0.5, 0.75], ["Se", "8g", 0.222, 0.2754, 0.8645]], "relaxed_in": "r²SCAN", "starting_structure": "a calculated one from the Open Quantum Materials Database"}, "ground_state": {"method": "r²SCAN", "program": "our DFT code", "energy_above_hull_meV_per_atom": 35, "magnetic_order": "none"}, "notes_on_the_results": {"notes": ["Part of Al 3p lies far down, among the s bands, which pull its lower mark down to −14.6 eV, and can pull its centre too, which comes out at −6.71 eV, so neither is given as a value.", "Part of B 2p lies far down, among the s bands, which pull its lower mark down to −14.1 eV, and can pull its centre too, which comes out at −6.81 eV, so neither is given as a value.", "The rest of the states lies in shells that aren't named, such as most elements' outer s, or in no orbital, as between the atoms. At the conduction-band bottom it is so large that the named shells are a poor description. Most metals' empty p shells aren't projected on, so their neighbours' counts and shares take in part of that weight."]}, "run_times": {"this_property": ["Our DFT code, r²SCAN single point with density of states (8 atoms, 5×5×5 k-mesh, 12×12×12 k-mesh for the density of states): 20 s on 16 vCPUs (AMD EPYC)."]}}